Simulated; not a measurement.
{"formula": "VIr", "space_group": "Cmmm", "property": "relaxed structure and ground state", "method": {"name": "AM05", "program": "VASP 6.6.1", "in_general": "The crystal is relaxed with density functional theory in VASP, a plane-wave PAW code, using AM05, a GGA functional, with spin. DFT starts from a learned potential's guess (PET-MAD or PET-OMat) where that lies near the starting structure, and from the starting structure too where the guess goes far. A few collinear magnetic orders are tried wherever a moment survives, and the relaxation keeps the starting symmetry unless such an order lowers it. All this is at 0 K, for perfectly ordered crystals, without zero-point energy, spin–orbit coupling, a Hubbard U or long-range dispersion forces. VASP gives the energies, forces and stresses, and our own optimiser moves the atoms and the cell, with the stress corrected for the finite cutoff."}, "structure": {"cell": {"a": 5.757, "b": 6.655, "c": 2.774}, "sites": [["V", "4g", 0.2039, 0, 0], ["Ir", "4j", 0, 0.2846, 0.5]], "relaxed_in": "AM05", "starting_structure": "a measured one from the Crystallography Open Database", "before_relaxation": {"space_group": "Cmmm", "cell": {"a": 5.791, "b": 6.756, "c": 2.796}, "sites": [["V", "4g", 0.22, 0, 0], ["Ir", "4j", 0, 0.28, 0.5]]}}, "values": {"volume_Å3_per_atom": 13.29, "density_g_per_cm3": 15.2, "formation_energy_eV_per_atom": -0.517, "band_gap_eV": 0.0, "magnetic_order": "none"}, "measured": ["Measured at an unlisted temperature: a = 5.791 Å, b = 6.756 Å and c = 2.796 Å (Giessen and Grant, Acta Crystallographica 18, 1080, 1965; COD 2310206). The relaxed volume is 2.8% smaller. In the measured cell, the relaxed fractional coordinates put every atom within 0.10 Å of its measured place."], "notes_on_the_results": {"notes": ["Relaxed VIr: space group Cmmm, 4 atoms in the primitive cell, 13.29 Å³ per atom, 15.20 g/cm³", "Neighbours: V has 3 V (1 at 2.35 and 2 at 2.77 Å) and 8 Ir at 2.62 Å. Ir has 8 V at 2.62 Å and 5 Ir (2 at 2.77, 1 at 2.87 and 2 at 2.92 Å).", "Formation energy: −0.517 eV per atom, from bcc V (space group Im-3m) and fcc Ir (space group Fm-3m).", "Magnetism: no moments. No lower state came from starting with parallel or opposed spins.", "Band gap (AM05): none, so it is a metal. The density of states at the Fermi level, averaged over about 0.1 eV, is 0.65 per eV per atom."]}, "run_times": {"this_calculation": ["VASP, AM05 single point, 8 runs (light settings): from 23 s (4 atoms, 432 k-points) to 1.7 min (8 atoms, 6×6×6 k-mesh, spin-polarised) on 16 vCPUs, summing to 7.7 min.", "The learned potential PET-OMat, finite-difference Hessian to precondition DFT's relaxation, 2 runs (4 atoms): 7 to 12 s each on 4 vCPUs (AMD EPYC).", "VASP, AM05 relaxation, 2 runs (4 atoms, 3 steps): 76 s (350 k-points) and 2.6 min (2,016 k-points) on 16 vCPUs (AMD EPYC).", "VASP, AM05 single point with band energies (4 atoms, 864 k-points, bands at 347 k-points): 89 s on 16 vCPUs (AMD EPYC).", "Together these used 3.5 vCPU-hours."]}}